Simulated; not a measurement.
{"formula": "PTeSe3", "space_group": "P2_1/c", "property": "phonon spectrum", "method": {"name": "harmonic phonons by finite displacements in r²SCAN+rVV10", "program": "The DFT code for the forces and phonopy 4.13 for the interpolation, with our own scripts for the force constants and sums", "known_error": "In our tests of r²SCAN on insulators without moments, the highest optical frequency at Γ, without any longitudinal shift, was typically 1.3% from the measured one (91 crystals) and the entropy at 298 K 1.2% (62), with nine in ten within about 6 and 4%, but one soft polar mode was 30% too low."}, "notes": ["The force constants are from frozen waves at 8 distinct wavevectors, on a superlattice that is at least 12 Å across. One further wave was calculated apart, and the interpolation doesn't use it.", "The LO–TO splitting is from Born charges and ε∞ found by perturbation theory with r²SCAN.", "The sums over the modes are given whether or not the crystal survives to each temperature, and leave out anharmonicity and thermal expansion.", "An instability between the calculated wavevectors could be missed, as could a weak one to a uniform strain.", "The Debye temperature is that of a Debye spectrum with the same mean frequency, and can lie far from the usual one, which rests on the sound waves.", "A negative frequency is an imaginary one.", "Wavevectors q are in the reciprocal axes of the conventional cell.", "The values leave out spin–orbit coupling.", "The remaining notes are on the crystal's structure and ground state.", "Without spin–orbit coupling, a narrow gap in r²SCAN+rVV10 of a compound of Sb, Te, Hg or Tl can be too wide as well as too narrow."], "caution": "Some of these results are doubtful; see the notes after them.", "structure": {"cell": {"a": 6.456, "b": 10.351, "c": 10.313, "beta": 121.79}, "sites": [["P", "4e", 0.0492, 0.081, 0.4502], ["Te", "4e", 0.2083, 0.1362, 0.1725], ["Se", "4e", 0.0915, 0.5013, 0.2862], ["Se", "4e", 0.1682, 0.7507, 0.0547], ["Se", "4e", 0.429, 0.1235, 0.5968]], "relaxed_in": "r²SCAN+rVV10", "starting_structure": "a calculated one from the Alexandria database"}, "values": {"has_imaginary_modes": null, "highest_frequency_cm-1": 495, "optical_frequencies_at_gamma_cm-1": [14, 15, 23, 32, 32, 44, 52, 52, 53, 55, 58, 58, 59, 65, 66, 66, 67, 71, 77, 78, 85, 87, 89, 99, 101, 102, 108, 125, 128, 128, 131, 135, 145, 160, 170, 182, 188, 190, 190, 205, 209, 211, 216, 223, 224, 271, 272, 400, 405, 406, 419, 443, 446, 459, 461, 491, 495], "frequencies_at_zone_boundary_cm-1": {"q = (1/2, 0, 0)": [7, 14, 21, 30, 36, 36, 37, 37, 43, 44, 47, 52, 53, 54, 60, 62, 63, 65, 69, 76, 76, 77, 81, 82, 84, 92, 92, 95, 102, 105, 126, 128, 128, 130, 139, 143, 163, 172, 181, 185, 188, 190, 206, 210, 212, 216, 221, 231, 268, 276, 400, 400, 408, 416, 446, 452, 456, 468, 494, 495], "q = (0, 1/2, 1/2)": [7, 7, 30, 30, 34, 34, 37, 37, 39, 39, 53, 53, 53, 53, 59, 59, 65, 65, 67, 67, 76, 76, 80, 80, 86, 86, 100, 100, 107, 107, 127, 127, 128, 128, 141, 141, 167, 167, 185, 185, 188, 188, 208, 208, 214, 214, 225, 225, 272, 272, 405, 405, 410, 410, 444, 444, 462, 462, 493, 493], "q = (1/2, 0, 1/2)": [12, 12, 24, 24, 33, 33, 36, 36, 47, 47, 50, 50, 53, 53, 58, 58, 61, 61, 69, 69, 78, 78, 82, 82, 90, 90, 92, 92, 107, 107, 126, 126, 131, 131, 141, 141, 170, 170, 184, 184, 188, 188, 206, 206, 214, 214, 226, 226, 272, 272, 399, 399, 414, 414, 448, 448, 462, 462, 493, 493], "q = (0, 1/2, 0)": [12, 12, 28, 28, 30, 30, 33, 33, 37, 37, 47, 47, 56, 56, 58, 58, 66, 66, 69, 69, 79, 79, 86, 86, 88, 88, 99, 99, 105, 105, 126, 126, 129, 129, 141, 141, 165, 165, 184, 184, 193, 193, 208, 208, 214, 214, 223, 223, 273, 273, 401, 401, 415, 415, 444, 444, 460, 460, 494, 494], "q = (1/2, 1/2, 1/2)": [21, 21, 22, 22, 30, 30, 38, 38, 42, 42, 43, 43, 53, 53, 61, 61, 62, 62, 73, 73, 78, 78, 83, 83, 88, 88, 94, 94, 104, 104, 127, 127, 130, 130, 141, 141, 170, 170, 183, 183, 189, 189, 206, 206, 214, 214, 226, 226, 272, 272, 402, 402, 411, 411, 448, 448, 463, 463, 492, 492], "q = (1/2, 1/2, 0)": [21, 21, 25, 25, 31, 31, 42, 42, 45, 45, 49, 49, 52, 52, 58, 58, 64, 64, 69, 69, 78, 78, 83, 83, 87, 87, 89, 89, 107, 107, 127, 127, 129, 129, 141, 141, 167, 167, 184, 184, 189, 189, 207, 207, 214, 214, 226, 226, 273, 273, 400, 400, 411, 411, 448, 448, 463, 463, 494, 494], "q = (0, 0, 1/2)": [26, 26, 30, 30, 34, 34, 38, 38, 41, 41, 46, 46, 51, 51, 56, 56, 64, 64, 66, 66, 79, 79, 82, 82, 87, 87, 101, 101, 103, 103, 122, 122, 133, 133, 140, 140, 167, 167, 183, 183, 190, 190, 208, 208, 214, 214, 225, 225, 272, 272, 404, 404, 411, 411, 444, 444, 464, 464, 492, 492]}, "dispersion_cm-1": {"(ζ, 0, 0)": {"ζ = 0": [0, 0, 0, 14, 15, 24, 32, 32, 50, 52, 52, 53, 55, 58, 58, 60, 65, 66, 67, 67, 71, 77, 78, 85, 87, 89, 100, 101, 102, 108, 125, 127, 129, 131, 135, 145, 160, 170, 182, 188, 190, 190, 205, 209, 215, 216, 223, 224, 271, 273, 400, 405, 406, 419, 443, 445, 461, 465, 491, 495], "ζ = 1/4*": [-5, 14, 16, 19, 30, 31, 37, 37, 43, 46, 49, 52, 53, 57, 58, 60, 63, 66, 69, 70, 77, 78, 79, 80, 85, 87, 95, 99, 102, 108, 127, 128, 128, 130, 137, 144, 162, 171, 181, 188, 188, 190, 206, 209, 214, 215, 222, 228, 270, 274, 400, 402, 406, 418, 446, 448, 461, 464, 493, 495], "ζ = 1/2": [7, 14, 21, 30, 36, 36, 37, 37, 43, 44, 47, 52, 53, 54, 60, 62, 63, 65, 69, 76, 76, 77, 81, 82, 84, 92, 92, 95, 102, 105, 126, 128, 128, 130, 139, 143, 163, 172, 181, 185, 188, 190, 206, 210, 212, 216, 221, 231, 268, 276, 400, 400, 408, 416, 446, 452, 456, 468, 494, 495]}, "(0, ζ, 0)": {"ζ = 0": [0, 0, 0, 14, 23, 26, 32, 38, 44, 52, 52, 54, 55, 58, 59, 59, 65, 66, 66, 69, 71, 78, 85, 87, 89, 89, 99, 101, 102, 108, 125, 128, 129, 131, 135, 145, 160, 170, 182, 188, 190, 196, 205, 209, 211, 217, 223, 224, 273, 274, 400, 405, 409, 419, 443, 445, 459, 461, 491, 495], "ζ = 1/4*": [6, 16, 16, 21, 21, 27, 33, 36, 41, 47, 50, 51, 55, 56, 58, 59, 65, 66, 68, 69, 74, 79, 86, 86, 89, 89, 100, 100, 103, 108, 126, 127, 127, 130, 137, 144, 161, 169, 183, 187, 191, 195, 206, 209, 212, 216, 223, 224, 273, 274, 400, 403, 411, 418, 443, 445, 460, 461, 492, 495], "ζ = 1/2": [12, 12, 28, 28, 30, 30, 33, 33, 37, 37, 47, 47, 56, 56, 58, 58, 66, 66, 69, 69, 79, 79, 86, 86, 88, 88, 99, 99, 105, 105, 126, 126, 129, 129, 141, 141, 165, 165, 184, 184, 193, 193, 208, 208, 214, 214, 223, 223, 273, 273, 401, 401, 415, 415, 444, 444, 460, 460, 494, 494]}, "(0, 0, ζ)": {"ζ = 0": [0, 0, 0, 14, 15, 32, 32, 32, 47, 52, 52, 53, 55, 58, 58, 59, 65, 66, 66, 67, 71, 77, 78, 85, 87, 89, 99, 101, 102, 108, 125, 127, 128, 131, 135, 145, 160, 170, 182, 190, 190, 191, 205, 209, 213, 216, 223, 224, 271, 273, 404, 405, 406, 419, 443, 445, 461, 466, 491, 495], "ζ = 1/4*": [16, 16, 21, 22, 25, 29, 35, 37, 45, 46, 49, 52, 53, 56, 57, 57, 61, 65, 66, 69, 75, 78, 79, 86, 86, 88, 100, 100, 102, 107, 123, 125, 130, 133, 137, 143, 162, 170, 182, 186, 190, 191, 207, 209, 213, 215, 224, 225, 271, 273, 404, 406, 406, 417, 443, 445, 462, 466, 491, 494], "ζ = 1/2": [26, 26, 30, 30, 34, 34, 38, 38, 41, 41, 46, 46, 51, 51, 56, 56, 64, 64, 66, 66, 79, 79, 82, 82, 87, 87, 101, 101, 103, 103, 122, 122, 133, 133, 140, 140, 167, 167, 183, 183, 190, 190, 208, 208, 214, 214, 225, 225, 272, 272, 404, 404, 411, 411, 444, 444, 464, 464, 492, 492]}}, "density_of_states": {"bin_width_cm-1": 25, "percent_of_modes": [5, 14, 15, 13, 4, 9, 3, 7, 8, 2, 3, 0, 0, 0, 0, 1, 6, 3, 3, 3]}, "mean_frequency_cm-1": 165, "mean_frequency_by_element_cm-1": {"P": 364, "Te": 85, "Se": 126}, "debye_temperature_of_the_mean_frequency_K": 317, "widest_gap_cm-1": 123, "branch_groups": [{"branches": 30, "range_cm-1": [0, 112], "kinetic_energy_percent": {"Se": 66, "Te": 31}}, {"branches": 6, "range_cm-1": [120, 145], "kinetic_energy_percent": {"Se": 84}}, {"branches": 2, "range_cm-1": [160, 173], "kinetic_energy_percent": {"Se": 63, "P": 24, "Te": 13}}, {"branches": 4, "range_cm-1": [180, 196], "kinetic_energy_percent": {"Se": 78, "Te": 18}}, {"branches": 6, "range_cm-1": [205, 231], "kinetic_energy_percent": {"Se": 78, "Te": 20}}, {"branches": 2, "range_cm-1": [268, 276], "kinetic_energy_percent": {"P": 58, "Se": 40}}, {"branches": 4, "range_cm-1": [399, 419], "kinetic_energy_percent": {"P": 84, "Se": 15}}, {"branches": 4, "range_cm-1": [443, 468], "kinetic_energy_percent": {"P": 85, "Se": 15}}, {"branches": 2, "range_cm-1": [491, 495], "kinetic_energy_percent": {"P": 90}}], "zero_point_energy_meV_per_atom": 30.8, "vibrational_free_energy_meV_per_atom": {"50 K": 29, "100 K": 21, "200 K": -6, "298 K": -43, "600 K": -201, "1000 K": -469}, "vibrational_entropy_J_per_K_mol_atoms": {"50 K": 9.4, "100 K": 19.0, "200 K": 32.3, "298 K": 41.2, "600 K": 57.8, "1000 K": 70.4}, "isochoric_heat_capacity_J_per_K_mol_atoms": {"50 K": 11.1, "100 K": 16.7, "200 K": 21.3, "298 K": 23.0, "600 K": 24.4, "1000 K": 24.7}, "isochoric_specific_heat_at_298_K_J_per_g_K": 0.291, "mean_on_site_force_constant_N_per_m": {"P": 276, "Te": 88, "Se": 113}, "rms_displacement_along_one_axis_at_298_K_Å": null, "rms_displacement_along_one_axis_at_0_K_Å": null, "rms_displacement_by_axis_at_298_K_Å": null}, "ground_state": {"method": "r²SCAN+rVV10", "program": "dft", "energy_above_hull_meV_per_atom": 65, "magnetic_order": "none"}, "notes_on_the_results": {"notes": ["No mode is imaginary at the wavevectors that were calculated. Between them the interpolation dips to 9i cm⁻¹ in a few modes, which is probably its own error. At some of its dips, calculated directly, the lowest mode is 6 cm⁻¹ at q = (1/3, 0, 0).", "The mode of 7 cm⁻¹ at q = (1/2, 0, 0) is within the calculation's noise of zero, and so might be imaginary.", "The optical frequencies at Γ are without the shift of the longitudinal modes, which takes none above the highest.", "The zone's boundary is listed only where a wave doubles the cell. The softest mode there has 49% of its kinetic energy on Se and 43% on Te, and moves the atoms mostly along b.", "The displacements are unsettled and may be far off, and the sums at 50 to 200 K are less sure than the rest, since they rest on the longest waves, which the interpolation makes too soft.", "The dispersion's lines are in the reciprocal axes of the conventional cell, and run from Γ up to the wave that doubles the primitive cell. A point with * is interpolated, which is least sure for the lowest branches, and can make a real mode imaginary. At ζ = 0 the longitudinal modes have their shift for that direction. Here the interpolation may well make the lowest modes too soft."]}, "run_times": {"this_property": ["r²SCAN+rVV10 single point, 171 runs: from 27 s (20 atoms, 96 k-points) to 7.4 min (60 atoms, 36 k-points) on 16 vCPUs, summing to 6.6 h.", "r²SCAN DFPT permittivity and Born charges with their ground state (20 atoms, 45 k-points, further k-points of its own for the field's response): 4.1 min on 16 vCPUs (Intel Xeon).", "phonopy, phonon spectrum and thermal properties from given force constants (20 atoms): 6 s on 4 vCPUs (AMD EPYC).", "phonopy, phonon density of states from given force constants (20 atoms): 4 s on 4 vCPUs (AMD EPYC).", "phonopy, phonon dispersion from given force constants (20 atoms): 2 s on 4 vCPUs (AMD EPYC).", "Together these used 107 vCPU-hours."]}}